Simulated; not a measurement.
{"formula": "Pd7Pt5", "space_group": "Cm", "property": "electric field gradients and quadrupole couplings", "method": {"name": "r²SCAN", "program": "dft", "known_error": "In our tests on 74 crystals, none a known magnet or with a U, 83 quadrupole couplings lay typically 10% from the measured ones, but small ones can be far off, and in four salts with nearly degenerate d orbitals Fe's Mössbauer splittings were mostly 1.6 to 3 times too large."}, "notes": ["Spin–orbit coupling is left out, which can move the gradients at and beside Pt. In our tests it moved some heavy elements' by next to nothing, and Bi's in Bi₂Se₃ by over half.", "The gradients are those of the magnetic state, whose order, uneven filling of the orbitals or slight distortion can give a site a gradient or an asymmetry that the structure's symmetry forbids."], "caution": "Some of these results are doubtful; see the notes after them.", "structure": {"cell": {"a": 11.791, "b": 3.915, "c": 8.766, "beta": 116.65}, "sites": [["Pd", "2a", 0, 0, 0], ["Pd", "2a", 0.0828, 0, 0.7505], ["Pd", "2a", 0.1663, 0, 0.5013], ["Pd", "2a", 0.2498, 0, 0.2514], ["Pd", "2a", 0.4166, 0, 0.75], ["Pd", "2a", 0.5, 0, 0.5003], ["Pd", "2a", 0.8321, 0, 0.5006], ["Pt", "2a", 0.3332, 0, 0.0002], ["Pt", "2a", 0.5829, 0, 0.2501], ["Pt", "2a", 0.6665, 0, 0.0011], ["Pt", "2a", 0.7495, 0, 0.7513], ["Pt", "2a", 0.9162, 0, 0.2502]], "relaxed_in": "r²SCAN", "starting_structure": "a calculated one from the Alexandria database"}, "values": {"sites": null}, "ground_state": {"method": "r²SCAN", "program": "dft", "energy_above_hull_meV_per_atom": 15, "magnetic_order": "ferromagnetic"}, "notes_on_the_results": {"notes": ["The gradients are for atoms at rest. Vzz is the tensor's principal value of largest size, in 10²¹ V/m², and η its asymmetry. A site's number counts its element's sites in the structure's order. None is given as a value, since a gradient at Pt didn't settle.", "The gradient at Pt1 didn't settle, since its Vzz of about −0.77 changes by 0.28 on a coarser mesh of k-points.", "The gradient at Pt2 didn't settle, since its Vzz of about +0.94 changes by 0.36 on a coarser mesh of k-points.", "The gradient at Pt3 didn't settle, since its Vzz of about −0.97 changes by 0.39 on a coarser mesh of k-points.", "The gradient at Pt4 didn't settle, since its Vzz of about −0.75 changes by 0.29 on a coarser mesh of k-points.", "The gradient at Pt5 didn't settle, since its Vzz of about −0.43 changes by 0.17 on a coarser mesh of k-points.", "Vzz at other sites: Pd1 −0.24, Pd2 −0.77, Pd3 −1.18, Pd4 +0.49 (with η = 0.99, so of unsure sign), Pd5 +0.42, Pd6 +0.37, Pd7 +0.28. Vzz at Pd1, Pd4, Pd5, Pd6 and Pd7 is unsure, since it changes much with the k-points.", "At another element's site that isn't called unsure, a coarser mesh of k-points may change the gradient by up to a quarter, or by 0.04 × 10²¹ V/m² where it is small.", "The remaining notes are on the crystal's structure and ground state.", "DFT often gives a metal weak moments that the real one lacks, so this one's may not be real.", "The moments vanish in a run with spin–orbit coupling, so the magnetic order that is given may exist only without it."]}, "run_times": {"this_property": ["r²SCAN single point with electric field gradients, 2 runs (12 atoms, spin-polarised, 800 eV cutoff): 2.5 min (525 k-points) and 6.5 min (1,152 k-points) on 16 vCPUs (AMD EPYC)."]}}